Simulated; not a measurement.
{"formula": "FrNaPbF6", "space_group": "P312", "property": "refractive index and optical absorption", "method": {"name": "r²SCAN by independent particles, moved to HSE06's gap, without excitons, local fields, phonons or spin–orbit coupling", "program": "dft", "known_error": "In our tests on 54 crystals with direct gaps over 1.2 eV, it missed the refractive index measured below the gap by 3% on average, while Abbe numbers were about a quarter too high, and absorption near the edge was often only half the measured."}, "notes": ["If p, d or f levels of Pb form a band edge, spin–orbit coupling mixes them, which can brighten a weak or forbidden transition, though not one that parity forbids, and can shrink the spread between polarisations.", "The onsets share the error of HSE06's gap. In our tests on ten halides of Tl or Pb, HSE06 without spin–orbit coupling missed the measured gap by 0.3 eV on average, either way.", "The remaining notes are on the crystal's structure and ground state.", "Nearly all the compounds of Fr from which the hull is built are copies of like elements' compounds, so a missing competing phase is likelier than usual.", "The gap of a halide in r²SCAN is typically 25 to 35% too narrow, by our tests.", "With spin–orbit coupling a gap in r²SCAN is usually too narrow, so it needn't be nearer the real one than the gap without."], "caution": "Some of these results are doubtful; see the notes after them.", "values": {"refractive_index_at_long_wavelengths": 1.44, "electronic_permittivity": 2.09, "refractive_index_at_589_nm": 1.46, "birefringence_at_long_wavelengths": 0.002, "birefringence_at_589_nm": 0.002, "abbe_number": 48, "onset_of_direct_absorption_at_1_per_μm_eV": 5.69, "onset_above_band_gap_eV": 0.14, "onset_of_direct_absorption_at_10_per_μm_eV": 6.12, "direct_absorption_at_589_nm_per_μm": 0, "efficiency_of_an_ideal_solar_cell_0.5_μm_thick_by_direct_absorption_percent": 0.0}, "structure": {"cell": {"a": 5.938, "c": 6.505}, "sites": [["Fr", "1a", 0, 0, 0], ["Na", "1d", "1/3", "2/3", 0.5], ["Pb", "1f", "2/3", "1/3", 0.5], ["F", "6l", 0.3981, 0.0285, 0.6815]], "relaxed_in": "r²SCAN", "starting_structure": "a guess, made by putting other elements into another crystal's structure, with its cell estimated from like compounds, by learned potentials and a fit to DFT's volumes"}, "ground_state": {"method": "r²SCAN", "program": "dft", "energy_above_hull_meV_per_atom": 23, "magnetic_order": "none"}, "notes_on_the_results": {"notes": ["Every transition is moved up by 1.24 eV, which makes the least direct gap 5.66 eV, as in HSE06. The band gap in HSE06 is 5.55 eV, and without phonons nothing is absorbed between the two.", "The transition across r²SCAN's least direct gap, at Γ, is weak: its Kane energy 2|p|²/m is 0.55 eV, as a mean over polarisations (0.16 across c and 1.3 along c). That is summed over the 3 transitions within about 0.03 eV of the lowest. The first transition at that point whose mean Kane energy is 1 eV or more lies 0.55 eV higher.", "Some polarisation reaches 1 per μm at 5.66 eV, and at 5.90 eV all of them do, a spread of 0.24 eV. By axis, it is first reached at 5.90 eV across c and 5.66 eV along c.", "Up to 13 eV, the mean ε₂, smoothed by 0.1 eV, has 5 peaks, of which the lowest in energy and the most prominent are 2.0 at 6.7 eV, 3.1 at 8.2 eV, 0.61 at 9.0 eV and 1.8 at 12.4 eV.", "Spin–orbit coupling, which is left out, narrows the least direct gap by 0.39 eV, and may move the onsets by as much."]}, "run_times": {"this_property": ["HSE06 single point with band energies (9 atoms, 48 k-points, bands at 4 k-points): 61 s on 16 vCPUs (Intel Xeon).", "r²SCAN single point with independent-particle optics, 2 runs (9 atoms, 96 k-points): 26 s (1 k-point for the optics, 20 empty bands) and 6.7 min (38 empty bands, k·p interpolation between the k-points) on 4 vCPUs (Intel Xeon).", "Together these used 45 vCPU-minutes."]}}